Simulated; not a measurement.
{"formula": "Sc3Ni8Bi", "space_group": "P3m1", "property": "relaxed structure and formation energy", "method": {"name": "r²SCAN", "program": "our DFT code", "known_error": "On magnetic metals in our tests, it missed measured formation enthalpies by 0.08 eV per atom and volumes by 2% on average. Its competing phases and elements may have used any of our builds. Put on one zero, their energies agreed within 0.13 meV per atom in nine of ten, but about one magnetic run in fifty ended in another state."}, "notes": ["A learned potential took the relaxation's first steps, and DFT finished it. No distortion of lower symmetry was looked for, except any that an order of spins or orbitals brings, so the crystal may be unstable against one.", "The values with spin–orbit coupling rest on a further run, with no atom moved and the spins started along c. All the others leave it out. In our tests on six compounds, our DFT code and VASP differed by 0.01 eV per atom on average in the coupling's effect on the formation energy.", "The hull is built from a list of measured and predicted phases of these elements, in the same method. Most of those were relaxed by a learned potential and then loosely by DFT, which in a few left the potential's cell as it was.", "In our tests the cohesive energies of 22 transition metals missed by 0.4 eV per atom on average, and a compound carries its elements' errors in proportion.", "Without spin–orbit coupling, which lowers free atoms of Tl, Pb, Bi and Po, the cohesive energy is too high.", "The states at the Fermi level are averaged over about 0.1 eV.", "A label such as Sc1 counts that element's sites, in the structure's order.", "The formation energy is relative to hcp Sc (ferromagnetic in r²SCAN, unlike the real metal; the moments lower that metal by about 40 meV per Sc atom), ferromagnetic fcc Ni and rhombohedral Bi.", "Our list of phases has no other structure of this formula, so none was compared."], "caution": "Some of these results are doubtful; see the notes after them.", "values": {"formation_energy_eV_per_atom": -0.341, "energy_above_hull_meV_per_atom": 105, "cohesive_energy_eV_per_atom": 4.64, "band_gap_eV": 0.0, "states_at_fermi_level_per_eV_per_atom": 0.65, "unenhanced_sommerfeld_coefficient_mJ_per_K2_per_mol_of_atoms": 1.54, "density_g_per_cm3": 8.17, "volume_Å3_per_atom": 13.78, "magnetic_order": "antiferromagnetic", "kind_of_order_is_decided_in_this_method": false, "net_moment_μB_per_formula_unit": 0.0, "formation_energy_with_spin_orbit_eV_per_atom": -0.328, "band_gap_with_spin_orbit_eV": 0.0, "states_at_fermi_level_with_spin_orbit_per_eV_per_atom": 0.68, "dimensions_of_bonding": 3, "is_polar": true, "nearest_neighbours_Å": {"Ni–Ni": 2.37, "Sc–Ni": 2.78, "Ni–Bi": 2.85}, "neighbours": {"Sc1": "12 Ni (3 at 2.87, 6 at 2.89 and 3 at 2.94 Å), 3 Bi at 2.97 Å and 1 Sc at 3.00 Å", "Sc2": "12 Ni (3 at 2.79, 6 at 2.85 and 3 at 2.86 Å) and 4 Sc (1 at 3.00 and 3 at 3.03 Å)", "Sc3": "12 Ni (6 at 2.78, 3 at 2.90 and 3 at 2.92 Å), 1 Bi at 2.96 Å and 3 Sc at 3.03 Å", "Ni1": "6 Ni (3 at 2.37 and 3 at 2.42 Å) and 6 Sc (3 at 2.86 and 3 at 2.90 Å) [icosahedron]", "Ni2": "6 Ni (3 at 2.48 and 3 at 2.51 Å), 3 Bi at 2.86 Å and 3 Sc at 2.87 Å [icosahedron]", "Ni3": "6 Ni at 2.37 to 2.48 Å, 1 Bi at 2.85 Å and 5 Sc (2 at 2.85, 2 at 2.89 and 1 at 2.92 Å) [icosahedron]", "Ni4": "6 Ni at 2.42 to 2.51 Å, 4 Sc (2 at 2.78, 1 at 2.79 and 1 at 2.94 Å) and 2 Bi at 2.95 Å [icosahedron]", "Bi": "12 Ni (3 at 2.85, 3 at 2.86 and 6 at 2.95 Å) and 4 Sc (1 at 2.96 and 3 at 2.97 Å)"}, "lowest_mixture_of_other_formulas": [{"formula": "ScNi4", "space_group": "C2/m", "share_of_atoms": 0.417, "formation_energy_eV_per_atom": -0.329, "structure_is_by_analogy": true}, {"formula": "ScNi3", "space_group": "R-3m", "share_of_atoms": 0.333, "formation_energy_eV_per_atom": -0.401, "structure_is_by_analogy": true}, {"formula": "ScNiBi", "space_group": "F-43m", "share_of_atoms": 0.25, "formation_energy_eV_per_atom": -0.703, "structure_is_from": "the Materials Project"}], "energy_above_that_mixture_meV_per_atom": 105}, "structure": {"cell": {"a": 4.891, "c": 7.981}, "sites": [["Sc", "1a", 0, 0, 0], ["Sc", "1a", 0, 0, 0.3763], ["Sc", "1b", "1/3", "2/3", 0.513], ["Ni", "1c", "2/3", "1/3", 0.432], ["Ni", "1c", "2/3", "1/3", 0.938], ["Ni", "3d", 0.4999, 0.5001, 0.1934], ["Ni", "3d", 0.8334, 0.1666, 0.6775], ["Bi", "1b", "1/3", "2/3", 0.8836]], "relaxed_in": "r²SCAN", "before_relaxation": {"source": "a calculated one from the Alexandria database", "space_group": "P3m1", "cell": {"a": 4.939, "c": 8.054}, "sites": [["Sc", "1a", 0, 0, 0], ["Sc", "1a", 0, 0, 0.3771], ["Sc", "1b", "1/3", "2/3", 0.5133], ["Ni", "1c", "2/3", "1/3", 0.4328], ["Ni", "1c", "2/3", "1/3", 0.9389], ["Ni", "3d", 0.4997, 0.5003, 0.1942], ["Ni", "3d", 0.8339, 0.1661, 0.6777], ["Bi", "1b", "1/3", "2/3", 0.8851]]}}, "notes_on_the_results": {"notes": ["The magnetic order is undecided, since the lowest states are too close to rank with confidence. DFT often gives a metal weak moments that the real one lacks, so this one's may not be real."]}, "run_times": {"relaxation_and_ground_state": ["The learned potential PET-OMat, first guess at the structure, which DFT may not use (12 atoms): 9 s on 4 vCPUs (AMD EPYC).", "Our DFT code, r²SCAN single point, 7 runs (12 atoms): from 17 s (243 k-points, light settings) to 52 s (243 k-points, spin-polarised, light settings) on 4 vCPUs (Intel Xeon), summing to 4.7 min.", "Our DFT code, r²SCAN single point, 11 runs (spin-polarised): from 11 s (12 atoms, 243 k-points, light settings) to 66 s (24 atoms, 400 k-points) on 16 vCPUs, summing to 8.7 min.", "Our DFT code, r²SCAN relaxation (12 atoms, 288 k-points, spin-polarised, 5 steps): 42 s on 16 vCPUs (Intel Xeon).", "Our DFT code, r²SCAN single point with band energies (24 atoms, 400 k-points, bands at 116 k-points, spin-polarised): 3.8 min on 16 vCPUs (Intel Xeon).", "Our DFT code, r²SCAN single point with density of states (24 atoms, 72 k-points, 576-point k-mesh for the density of states, spin-polarised): 60 s on 16 vCPUs (Intel Xeon).", "Our DFT code, r²SCAN+SOC single point with density of states (24 atoms, 72 k-points, 576-point k-mesh for the density of states): 3.0 min on 16 vCPUs (Intel Xeon).", "Together these used 4.9 vCPU-hours."]}}